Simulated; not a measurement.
{"step": "Ni(CH2CHCH2)(Cp)* + H* → Ni(Cp)* + CH3CHCH2*", "abbreviations": {"Cp": "cyclopentadienyl, C5H5"}, "face": "Ni(111)", "about": "Part of a network of reactions for the thermal atomic layer deposition of Ni on itself. The slab was cut from the crystal at rev-vdW-DF2's lattice (a = 3.497 Å), and is 6.1 Å thick, with its lowest 50% of atoms held. It's a magnet in rev-vdW-DF2, with up to 0.7 μB on an atom, and the learned potentials that proposed its structures take no spin. In rev-vdW-DF2's tests of this slab with Cl, CO and an adatom, a finer k-mesh than the energies' moved an energy of adsorption by up to 0.01 eV (0.8%), a wider cell (where the site was the same) by 0.007 eV (0.4%), and more held layers by 0.01 eV (0.6%), where the percentages are of those energies' mean size. r²SCAN+rVV10 makes the clean slab a stronger magnet than rev-vdW-DF2 does (0.81 μB an atom against 0.65), and can stand apart on it: counted from CH₄ and H₂, it puts a C atom 0.48 eV higher, against at most 0.13 on the pure metals without spin.", "method": "Plane-wave PAW DFT in our DFT code. rev-vdW-DF2 made the structures and vibrations, from starts that learned potentials proposed, and r²SCAN+rVV10, optB88-vdW and RPBE are single points on those structures. optB88-vdW is close kin to rev-vdW-DF2, so their agreement shows little, and RPBE has no dispersion, so it binds large fragments too weakly. A star marks what is adsorbed. Each fragment is alone in its cell on a clean face, where a film that grows is crowded and rough. Energies are electronic, with no zero-point energy unless they say so. The slab is Ni64, with its lowest 32 atoms held, in a cell of 0.85 nm² by 25 Å, with a dipole correction. Its k-mesh is 2×2 shifted for structures and 3×3 shifted for energies, which are extrapolated from a Gaussian smearing of 0.2 eV. Each energy had a search for lower electronic states. rev-vdW-DF2's also tested for a magnet, and the other methods have spin only where it found one. Wavenumbers are with the slab held still, so by the reduced mass the stretch of a bond to one of its atoms is too low, by up to about half where that atom is much the lighter. Reactants and products are each at their lowest found, and apart, from runs that aren't among those timed here. For a metal complex that any cycle doses, a whole silane, H2, O2, O3 and N2O, that is only among the forms in which it lands from the gas. Atoms count as bonded within 1.22 times the sum of their covalent radii plus 0.1 Å, and hollows of different stacking aren't told apart.", "search": "The learned potential PET-MAD began 192 scans, and refined the lowest. Another learned potential climbed from 32 copies of the lowest tops. DFT tried 3 of the lowest paths, and a lower one may exist. Moves between sites and conformers are taken to be faster than the step. One calculator jumped between all these structures, which is the likely cause of any warning on its trajectory's energy. This is a second and harder search, whose top is given in place of the first one's.", "known_errors": ["Against 15 barriers of small molecules on Ru, Rh, Ir and NiAl, derived from measurements (three are those of functionals that match molecular beams, one of them RPBE), the mean absolute error was 0.41 eV (46% of the mean size) in rev-vdW-DF2, 0.50 (55%) in r²SCAN+rVV10, 0.35 (39%) in optB88-vdW and 0.16 (18%) in RPBE. On average rev-vdW-DF2 put the 7 from the gas 0.56 eV (77%) too low, the 5 splittings on the surface 0.29 eV (31%) too low and the 3 recombinations 0.28 eV (22%) too high. In rev-vdW-DF2, 29 differences between them of over 0.2 eV (0.87 on average) were 58% off, and 86% had the right sign. So rev-vdW-DF2 missed our pass mark (0.2 eV and 25%, with differences under 50% off and 85% right in sign). RPBE met it. Trends between faces are barely tested. No measured case had a halogen, a precursor or a large ligand, or was on Mo or a silicide.", "In all 26 whole reactions that were checked against tabulated enthalpies (of metal halides, carbonyls and RuO₄), all four methods put the way from the gaseous precursor to the film too far uphill, by a mean 1.6 to 1.9 eV a molecule (47% to 57% of the mean size). Their spread doesn't show this error, and how it's shared among the steps is unknown.", "A random 162 steps were searched again on PET-MAD alone, about three times as hard and from another seed. In rev-vdW-DF2 its top was over 0.1 eV lower (about 14% of a typical barrier) in 24, and that much higher in 11. Only 10 of the lower ones were converged saddles that lead to the products, and those were at most 0.5 eV lower.", "As a test of the program alone, VASP made r²SCAN+rVV10 single points on the same structures for 1099 steps of smaller fragments without spin. Its barriers differed from our DFT code's by a mean 0.004 eV (0.6% of their mean size), and by at most 0.03."], "outcome": "On the lowest proposed path DFT couldn't converge this step's saddle, so the barrier is only an estimate, which may be too high or too low. The top is no stationary point: DFT relaxed it with its reacting coordinates held where PET-MAD's path was highest, and with springs on any other bond within the adsorbate that was about to part. ", "reaction_energy_eV": {"rev-vdW-DF2": -1.27, "r²SCAN+rVV10": -1.4, "optB88-vdW": -1.39, "RPBE": -1.44, "range": "0.17 eV, 12% of their mean size (0.13 eV without RPBE)", "signs": "agree"}, "in_rev-vdW-DF2": {"apart": {"Ni(CH2CHCH2)(Cp)*": "C to 1 Ni (×5)", "H*": "H to 3 Ni", "Ni(Cp)*": "Ni to 3 Ni", "CH3CHCH2*": "C to 3 Ni; C to 1 Ni"}, "at_the_top": {"bonds_to_the_slab_Å": {"C10–Ni(s)": [2.14], "C12–Ni(s)": [2.1, 2.34], "C14–Ni(s)": [2.1], "C16–Ni(s)": [2.06], "C18–Ni(s)": [2.05], "H20–Ni(s)": [1.73, 1.74, 1.77]}, "own_bonds_Å": {"Ni1–C2": 2.02, "Ni1–C5": 1.96, "C2–C5": 1.43, "Ni1–C7": 2.02, "C5–C7": 1.42, "Ni1–C10": 2.13, "Ni1–C12": 1.99, "C10–C12": 1.5, "C12–C14": 1.46, "C14–C16": 1.46, "C10–C18": 1.46, "C16–C18": 1.46}, "bader_charge_e": -0.43, "bader_charges_e": {"Ni1": 0.52, "C2": -0.12, "C5": -0.08, "C7": -0.16, "C10": -0.22, "C12": -0.28, "C14": -0.16, "C16": -0.11, "C18": -0.12}, "work_function_eV": {"clean": 5.33, "with_it": 3.8}, "d_band_centre_of_the_bonded_atoms_when_clean_eV": -1.46, "moment_of_the_cell_μB": {"clean": 41.45, "with_it": 39.7}, "largest_move_of_a_slab_atom_Å": 0.16, "wavenumbers_cm-1": "17 33 64 67 78 91 108 117 158 251 287 351 357 387 402 498 517 534 663 697 699 717 724 731 733 758 758 805 828 848 862 888 907 916 933 957 991 992 1013 1173 1178 1182 1194 1221 1245 1303 1315 1367 1439 1457 2935 3003 3017 3038 3047 3054 3081 3096 3100 3107"}}, "notes": ["Ni(CH2CHCH2)(Cp)* is taken as it lands from the gas, with no full bond from its Ni to the slab. A form with one may be much lower, and may be the one in which it lands on another face."], "doubts": ["Some of these results are doubtful; see the notes after them."], "notes_on_the_results": {"doubts": ["The top had the program's warning on its electronic state: unconfirmed state."]}, "run_times": ["a search for a fragment's poses with the learned potential PET-MAD (83 atoms): 1,765 s on 16 vCPUs (AMD EPYC).", "a search for a step's saddles with the learned potential PET-MAD (84 atoms): 10,535 s on 16 vCPUs (AMD EPYC).", "rev-vdW-DF2 search for a saddle and its ends in our DFT code, with the learned potential PET-MAD choosing the steps (84 atoms): 9,619 s on 16 vCPUs (AMD EPYC).", "rev-vdW-DF2 relaxation of a slab in our DFT code (64 atoms): 78 s on 16 vCPUs (AMD EPYC).", "rev-vdW-DF2 single point on a slab in our DFT code, with a search for lower electronic states, 3 runs (64 to 84 atoms): 123 to 454 s each on 16 vCPUs (AMD EPYC, Intel Xeon).", "r²SCAN+rVV10 single point on a slab in our DFT code, with a search for lower electronic states, 2 runs (64 to 84 atoms): 859 to 1,201 s each on 16 vCPUs (AMD EPYC, Intel Xeon).", "optB88-vdW single point on a slab in our DFT code, with a search for lower electronic states, 2 runs (64 to 84 atoms): 463 to 695 s each on 16 vCPUs (Intel Xeon).", "RPBE single point on a slab in our DFT code, with a search for lower electronic states, 2 runs (64 to 84 atoms): 187 to 260 s each on 16 vCPUs (Intel Xeon).", "searches for saddles and their ends with a learned potential, and not DFT (84 atoms): 20 s on one shared H100.", "rev-vdW-DF2 force constants of an adsorbate by finite differences in our DFT code, 4 runs (84 atoms): 844 to 2,260 s each on 16 vCPUs (AMD EPYC, Intel Xeon)."]}